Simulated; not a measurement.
{"formula": "InP", "space_group": "F-43m", "property": "point defect", "of": {"defect": "interstitial Mn"}, "method": {"name": "DD-RSH-CAM supercell at one k-point, with the atoms relaxed from where r²SCAN+rVV10 left them after a search in PBEsol, and corrected for its size, with r²SCAN+rVV10's changes of energy in a larger supercell of 128 atoms", "program": "VASP 6.6.1, with our DFT code for the band gap and the permittivities, and pydefect 0.10.1 for the correction", "known_error": "Only four levels of V to Ni in semiconductors were checked, which were 0.5 eV from measured ones on average and up to 1.2; those tests had no larger supercell and no relaxation in the hybrid. This method failed a later check on impurities of many sorts, though it would have passed without the cases in Ge. It missed 6 of 24 measured levels, and we allowed at most a fifth. With each missed one put at a band edge, it was off by 19% of the gap on average, and a guess of mid-gap by 28%. That leaves out 82 more, which it hadn't settled or hadn't been run for. Of the 17 in hosts other than Ge it missed 3, and was off by 14%, against that guess's 25%."}, "notes": ["Charges from +5 to −3 were calculated, in a supercell of 54 atoms whose images lie 12.5 Å apart. There, at one mean-value k-point, away from Γ, VASP relaxed 52 defect structures with PBEsol, and then, with r²SCAN+rVV10, the best at each charge that the defect held. A relaxation stops, often at its first step in the second functional, once it is predicted to gain under 4 meV more in the first or 8 meV in the second, and that gain is counted. One that runs out of steps may have up to 50 meV left. The size correction (after Kumagai and Oba) uses a static permittivity of 12.5.", "Where Mn has a partly filled d or f shell, its levels are less sure, since its starting structures and spins come from semilocal functionals, and a hybrid too can misplace such a shell.", "Only its likeliest places were calculated, so a lower one may have been missed. Only the nearest neighbours are listed, so longer bonds may be left out."], "caution": "Some of these results are doubtful; see the notes after them.", "values": {"host_band_gap_eV": 1.46, "stable_charges": null, "transition_levels": [{"charges": "+2/+1", "above_valence_band_eV": null, "below_conduction_band_eV": null}, {"charges": "+1/0", "above_valence_band_eV": null, "below_conduction_band_eV": null}]}, "structure": {"cell": {"a": 5.886}, "sites": [["In", "4a", 0, 0, 0], ["P", "4c", 0.25, 0.25, 0.25]], "relaxed_in": "r²SCAN+rVV10", "starting_structure": "a measured one from the Crystallography Open Database"}, "ground_state": {"method": "r²SCAN+rVV10", "program": "our DFT code", "energy_above_hull_meV_per_atom": 0, "magnetic_order": "none"}, "notes_on_the_results": {"notes": ["VASP then relaxed the perfect cell and twelve of the defect's structures in DD-RSH-CAM, on the same lattice but without dispersion forces. The perfect cell's atoms hardly moved. The valence-band top is the perfect cell's highest level, moved by r²SCAN's step from its k-point to the true top, and the gap of 1.5 eV is DD-RSH-CAM's by our DFT code. DD-RSH-CAM's share of exact exchange falls from 100% at short range to 10% at long range, which is the inverse of the crystal's electronic permittivity, and is half way between at 0.4 Å.", "With r²SCAN+rVV10, VASP also relaxed the states that are stable or nearly so in a larger supercell, of 128 atoms whose images lie 16.6 Å apart, and corrected them likewise. That changed their energies by −0.04 eV at +2 and +0.05 eV at +1. DD-RSH-CAM wasn't run in that cell, and its energies at those charges are given the same changes.", "As the Fermi level rises through the gap, the defect's charge seems to go from +2 to +1, then 0. (+2/+1) isn't settled: at a charge of +1, a further electron may well be held like the one before it, but this method can't show by how much. (+1/0) isn't settled: at a charge of +1, a further electron may well be held like the one before it, but this method can't show by how much. It isn't known whether the defect can turn negative.", "Counting from the valence-band top, the study from r²SCAN+rVV10's energies, in HSE06's gap of 1.4 eV, has (+2/+1) at 1.36 eV; (+1/0) not settled. That puts (+2/+1) 0.06 eV below HSE06's conduction-band bottom.", "At a charge of +2, with five unpaired electrons and 97% of the atoms' spin on one Mn, it has 4 P at 2.54 Å and 5 In at 3.08 Å.", "In DD-RSH-CAM some of the charge is in a band at a charge of +5, +4, +3, +1 and 0, so those are left out.", "The defect's own relaxation in DD-RSH-CAM gained 0.03 eV at +2, 0.16 eV at −1, 0.28 eV at −2 and 0.31 eV at −3.", "These further numbers aren't settled. States at a charge of +1 and 0 aren't counted, since some of the charge is in a band. If they are counted, then by DD-RSH-CAM's own states, at +5, +4, +3, +2, +1, 0, −1, −2 and −3, (+2/+1) lies 0.62 eV inside the conduction band, and (+1/0) lies 0.73 eV inside the conduction band. The energy of so spread an electron depends on the cell. At its one k-point, the perfect crystal's lowest empty level lies 1.26 eV above the conduction-band bottom, and the electron gains up to 0.17 eV by exchange with itself.", "This defect has settled charges or levels only in r²SCAN+rVV10, so no other functional confirms them.", "Across a series of dopants between the atoms in this crystal, r²SCAN+rVV10, HSE06 and DD-RSH-CAM agree on the trend of the levels that all three give as values. Among 13 dopants, 31 pairs of those levels have the same charges and lie at least 5% of the gap apart in some functional, and all three put 31 of these pairs in the same order. That leaves out any level that one of them doesn't settle, on which they may agree less. On whether a dopant can turn positive, negative, both or neither anywhere in the gap, they agree for 12 of the 13 whose stable charges all three give.", "The remaining notes are on the crystal's structure and ground state.", "At its size, the gap in r²SCAN+rVV10 is typically 20 to 40% too narrow, by our tests, and can be under half the real one."]}, "run_times": {"this_property": ["Our DFT code, r²SCAN DFPT permittivity and Born charges with their ground state (2 atoms, 432 k-points, 2,000-point k-mesh for the density and further k-points of its own for the field's response): 9 s on 4 vCPUs (Intel Xeon).", "Our DFT code, RPA@r²SCAN dielectric matrix at one q-point with its ground state (2 atoms, 2×2×2 k-mesh, 458 empty bands, 150 eV screening cutoff): 2 s on 4 vCPUs (AMD EPYC).", "Our DFT code, DD-RSH-CAM single point (2 atoms, 7×7×7 k-mesh): 8 s on 16 vCPUs (AMD EPYC).", "Our DFT code, DD-RSH-CAM's screened stand-in single point with band energies (2 atoms, 7×7×7 k-mesh, bands at 2 k-points): 17 s on 16 vCPUs (AMD EPYC).", "Our DFT code, r²SCAN single point, 2 runs (2 atoms): 2 s (6×6×6 k-mesh) and 3 s (9×9×9 k-mesh) on 4 vCPUs (Intel Xeon).", "Our DFT code, r²SCAN single point with band energies, 3 runs (2 atoms): from 4 s (7×7×7 k-mesh, bands at 4 k-points) to 7 s (6×6×6 k-mesh, bands at 45 k-points) on 4 vCPUs, summing to 17 s.", "Our DFT code, HSE06 single point with band energies (2 atoms, 7×7×7 k-mesh, bands at 2 k-points): 11 s on 16 vCPUs (AMD EPYC).", "Our DFT code, r²SCAN DFPT Γ-point phonons, permittivity and Born charges with their ground state (2 atoms, 432 k-points, 2,000-point k-mesh for the density and further k-points of its own for the field's response): 14 s on 4 vCPUs (AMD EPYC).", "pydefect, finite-size charge corrections, 75 runs: 1 to 4 s each on 4 vCPUs, summing to 2.7 min.", "Its runs, timed or not, include those on the perfect crystal, and the semilocal search for the defect's structures."]}}